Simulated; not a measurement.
{"formula": "Zr5MoN6", "space_group": "C2/m", "property": "relaxed structure and formation energy", "method": {"name": "r²SCAN", "program": "dft", "known_error": "On compounds other than oxides and halides in our tests, it missed measured formation enthalpies by 0.06 eV per atom and volumes by 1.6% on average. Its competing phases and elements may have used any of our builds. Put on one zero, their energies agreed within 0.13 meV per atom in nine of ten, but about one magnetic run in fifty ended in another state."}, "notes": ["A learned potential took the relaxation's first steps, and DFT finished it. No distortion of lower symmetry was looked for, except any that an order of spins or orbitals brings, so the crystal may be unstable against one.", "The hull is built from a list of measured and predicted phases of these elements, in the same method. Most of those were relaxed by a learned potential and then loosely by DFT, which in a few left the potential's cell as it was.", "In our tests the cohesive energies of 22 transition metals missed by 0.4 eV per atom on average, and a compound carries its elements' errors in proportion.", "The states at the Fermi level are averaged over about 0.1 eV.", "A label such as Zr1 counts that element's sites, in the structure's order.", "The formation energy is relative to ω-Zr (lower in r²SCAN than its usual form), bcc Mo and N₂ molecules.", "Our list of phases has no other structure of this formula, so none was compared."], "values": {"formation_energy_eV_per_atom": -1.664, "energy_above_hull_meV_per_atom": 65, "cohesive_energy_eV_per_atom": 6.9, "band_gap_eV": 0.0, "states_at_fermi_level_per_eV_per_atom": 0.4, "unenhanced_sommerfeld_coefficient_mJ_per_K2_per_mol_of_atoms": 0.94, "density_g_per_cm3": 7.51, "volume_Å3_per_atom": 11.73, "magnetic_order": "none", "dimensions_of_bonding": 3, "is_polar": false, "nearest_neighbours_Å": {"Zr–N": 2.24, "Mo–N": 2.28}, "neighbours": {"Zr1": "6 N (2 at 2.25 and 4 at 2.28 Å), 10 Zr (4 at 3.18, 4 at 3.20 and 2 at 3.29 Å) and 2 Mo at 3.21 Å [ZrN₆ octahedron]", "Zr2": "6 N (2 at 2.24, 2 at 2.27 and 2 at 2.29 Å), 10 Zr at 3.08 to 3.29 Å and 2 Mo at 3.17 Å [ZrN₆ octahedron]", "Zr3": "6 N (2 at 2.25 and 4 at 2.27 Å), 9 Zr at 3.20 to 3.25 Å and 3 Mo (2 at 3.21 and 1 at 3.23 Å) [ZrN₆ octahedron]", "Mo": "6 N (2 at 2.28 and 4 at 2.31 Å) and 12 Zr (4 at 3.17, 6 at 3.21 and 2 at 3.23 Å) [MoN₆ octahedron]", "N1": "5 Zr (2 at 2.24 and 3 at 2.25 Å) and 1 Mo at 2.28 Å", "N2": "5 Zr (3 at 2.27, 1 at 2.28 and 1 at 2.29 Å) and 1 Mo at 2.31 Å"}, "lowest_mixture_of_other_formulas": [{"formula": "ZrN", "space_group": "P6_3/mmc", "share_of_atoms": 0.667, "formation_energy_eV_per_atom": -1.953, "structure_is_from": "our own calculations"}, {"formula": "ZrMoN2", "space_group": "Pnma", "share_of_atoms": 0.333, "formation_energy_eV_per_atom": -1.283, "structure_is_from": "Alexandria"}], "energy_above_that_mixture_meV_per_atom": 65}, "structure": {"cell": {"a": 5.568, "b": 9.664, "c": 5.543, "beta": 109.32}, "sites": [["Zr", "2a", 0, 0, 0], ["Zr", "4g", 0, 0.3408, 0], ["Zr", "4h", 0, 0.1658, 0.5], ["Mo", "2d", 0, 0.5, 0.5], ["N", "4i", 0.2447, 0, 0.7475], ["N", "8j", 0.2466, 0.1701, 0.2469]], "relaxed_in": "r²SCAN", "before_relaxation": {"source": "a calculated one from the Alexandria database", "space_group": "C2/m", "cell": {"a": 5.605, "b": 9.732, "c": 5.582, "beta": 109.46}, "sites": [["Zr", "2a", 0, 0, 0], ["Zr", "4g", 0, 0.3395, 0], ["Zr", "4h", 0, 0.1662, 0.5], ["Mo", "2d", 0, 0.5, 0.5], ["N", "4i", 0.2478, 0, 0.7478], ["N", "8j", 0.2482, 0.1686, 0.2481]]}}, "notes_on_the_results": {"notes": ["Through their 6 N, Zr1 and Zr2 each share edges with 10 Zr and 2 Mo, and corners with 4 Zr (Zr–N–Zr 176 to 178°) and 2 Mo. Through its 6 N, Zr3 shares edges with 9 Zr and 3 Mo, and corners with 6 Zr (Zr–N–Zr 176 to 178°). Through its 6 N, Mo shares edges with 12 Zr, and corners with 6 Zr.", "The ZrN in the mixture lies 16 meV per atom below a measured form, which is in space group Fm-3m (COD 1538058).", "No lower state came from starting with parallel or opposed spins."]}, "run_times": {"relaxation_and_ground_state": ["The learned potential PET-MAD, first guess at the structure, which DFT may not use (12 atoms): 11 s on 4 vCPUs (AMD EPYC).", "r²SCAN single point, 5 runs (12 atoms): from 16 s to 23 s (both of those: 288 k-points, light settings) on 4 vCPUs (AMD EPYC), summing to 94 s.", "r²SCAN single point, 8 runs: from 8 s (12 atoms, 294 k-points, spin-polarised, light settings) to 30 s (24 atoms, 144 k-points, spin-polarised, light settings) on 16 vCPUs (AMD EPYC), summing to 2.2 min.", "r²SCAN relaxation, 2 runs (12 atoms): 13 s (288 k-points, 6 steps) and 14 s (600 k-points, 4 steps) on 16 vCPUs (AMD EPYC).", "r²SCAN single point with band energies (12 atoms, 288 k-points, bands at 452 k-points): 17 s on 16 vCPUs (AMD EPYC).", "Together these used 55 vCPU-minutes."]}}